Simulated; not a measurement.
{"series": "Al(N(CH3)2)(iPr-amd)* → Al(N(CH3)2)* + iPr-amd* (iPr-amd is N,N'-diisopropylacetamidinate, C8H17N2), on the clean faces of conductors", "what_changes": "the face", "about": "These values are gathered from the members' own records, and the series may have further members that aren't given here. A pair of members is compared in the methods that have both. The methods disagree on it if two put it in opposite orders, each by more than any stated margin, and it's otherwise too close to tell if one is within that margin. Signs are counted likewise. A percentage is null where the mean size is within the margin. Agreement between methods doesn't show that they're right.", "quantities": [{"quantity": "the reaction's energy, in eV", "methods_and_checks": ["Plane-wave PAW DFT. rev-vdW-DF2 made the structures and vibrations, from starts that learned potentials proposed, and r²SCAN+rVV10, optB88-vdW and RPBE are single points on those structures. optB88-vdW is close kin to rev-vdW-DF2, so their agreement shows little, and RPBE has no dispersion, so it binds large fragments too weakly. A star marks what is adsorbed. Each fragment is alone in its cell on a clean face, where a film that grows is crowded and rough. Energies are electronic, with no zero-point energy unless they say so. Against 9 binding energies of H, O and small molecules on Ru, Rh and Ir, derived from measurements, the mean absolute error was 0.33 eV (29% of the mean size) in rev-vdW-DF2, 0.49 (43%) in r²SCAN+rVV10, 0.33 (29%) in optB88-vdW and 0.29 (25%) in RPBE. In rev-vdW-DF2, all of them were too strong. RPBE's error is mostly that of NH₃ and two alkanes, which it binds too weakly or not at all. In rev-vdW-DF2, 7 differences between them of over 0.2 eV (0.61 on average) were 25% off, and 100% had the right sign. So rev-vdW-DF2 missed our pass mark (0.2 eV and 25%, with differences under 50% off and 85% right in sign). Trends between faces are barely tested. No measured case had a halogen, a precursor or a large ligand, or was on Mo or a compound. In all 26 whole reactions that were checked against tabulated enthalpies (of metal halides, carbonyls and RuO₄), all four methods put the way from the gaseous precursor to the film too far uphill, by a mean 1.6 to 1.9 eV a molecule (47% to 57% of the mean size). Their spread doesn't show this error, and how it's shared among the steps is unknown."], "members": [{"member": "CoAl(110)", "rev-vdW-DF2": 0.35, "r²SCAN+rVV10": 0.21, "optB88-vdW": 0.58, "RPBE": 0.92}, {"member": "NiAl(100)", "rev-vdW-DF2": -0.58, "r²SCAN+rVV10": -0.6, "optB88-vdW": -0.46, "RPBE": -0.88}, {"member": "NiAl(110)", "rev-vdW-DF2": 0.99, "r²SCAN+rVV10": 1.01, "optB88-vdW": 1.06, "RPBE": 0.99}, {"member": "Ni₂Al₃(10-11)", "rev-vdW-DF2": -0.2, "r²SCAN+rVV10": -0.23, "optB88-vdW": -0.1, "RPBE": -0.59}, {"member": "η₂-CuAl(001)", "rev-vdW-DF2": -0.23, "r²SCAN+rVV10": -0.13, "optB88-vdW": -0.24, "RPBE": 0.07}, {"member": "θ-CuAl₂(001)", "rev-vdW-DF2": 0.15, "r²SCAN+rVV10": 0.26, "optB88-vdW": 0.2, "RPBE": 0.24}, {"member": "θ-CuAl₂(101)", "rev-vdW-DF2": 0.58, "r²SCAN+rVV10": 0.62, "optB88-vdW": 0.71, "RPBE": 0.91}], "agreement": {"margin": 0.05, "all methods but RPBE": {"on_each_member's_sign": {"agree": 7, "disagree": 0}, "on_each_pair's_order": {"agree": 19, "disagree": 1, "too_close_to_tell": 1}}, "all methods": {"on_each_member's_sign": {"agree": 6, "disagree": 1}, "on_each_pair's_order": {"agree": 18, "disagree": 1, "too_close_to_tell": 2}}, "r²SCAN+rVV10 against rev-vdW-DF2": {"on_each_member's_sign": {"agree": 7, "disagree": 0}, "on_each_pair's_order": {"agree": 19, "disagree": 0, "too_close_to_tell": 2}, "mean_difference": 0.0114, "mean_absolute_difference_as_percent_of_the_mean_size": 14.9, "mean_absolute_difference_in_changes_between_members_as_percent_of_their_mean_size": 15.6}, "optB88-vdW against rev-vdW-DF2": {"on_each_member's_sign": {"agree": 7, "disagree": 0}, "on_each_pair's_order": {"agree": 20, "disagree": 0, "too_close_to_tell": 1}, "mean_difference": 0.0986, "mean_absolute_difference_as_percent_of_the_mean_size": 23.1, "mean_absolute_difference_in_changes_between_members_as_percent_of_their_mean_size": 13.5}, "RPBE against rev-vdW-DF2": {"on_each_member's_sign": {"agree": 6, "disagree": 1}, "on_each_pair's_order": {"agree": 19, "disagree": 0, "too_close_to_tell": 2}, "mean_difference": 0.0857, "mean_absolute_difference_as_percent_of_the_mean_size": 64.3, "mean_absolute_difference_in_changes_between_members_as_percent_of_their_mean_size": 64.5}}}, {"quantity": "the barrier, as the rise from the reactants to the highest of them, the top and the products, in eV", "methods_and_checks": ["Plane-wave PAW DFT. rev-vdW-DF2 made the structures and vibrations, from starts that learned potentials proposed, and r²SCAN+rVV10, optB88-vdW and RPBE are single points on those structures. optB88-vdW is close kin to rev-vdW-DF2, so their agreement shows little, and RPBE has no dispersion, so it binds large fragments too weakly. A star marks what is adsorbed. Each fragment is alone in its cell on a clean face, where a film that grows is crowded and rough. Energies are electronic, with no zero-point energy unless they say so. Against 15 barriers of small molecules on Ru, Rh, Ir and NiAl, derived from measurements (three are those of functionals that match molecular beams, one of them RPBE), the mean absolute error was 0.41 eV (46% of the mean size) in rev-vdW-DF2, 0.50 (55%) in r²SCAN+rVV10, 0.35 (39%) in optB88-vdW and 0.16 (18%) in RPBE. On average rev-vdW-DF2 put the 7 from the gas 0.56 eV (77%) too low, the 5 splittings on the surface 0.29 eV (31%) too low and the 3 recombinations 0.28 eV (22%) too high. In rev-vdW-DF2, 29 differences between them of over 0.2 eV (0.87 on average) were 58% off, and 86% had the right sign. So rev-vdW-DF2 missed our pass mark (0.2 eV and 25%, with differences under 50% off and 85% right in sign). RPBE met it. Trends between faces are barely tested. No measured case had a halogen, a precursor or a large ligand, or was on Mo or a silicide. In all 26 whole reactions that were checked against tabulated enthalpies (of metal halides, carbonyls and RuO₄), all four methods put the way from the gaseous precursor to the film too far uphill, by a mean 1.6 to 1.9 eV a molecule (47% to 57% of the mean size). Their spread doesn't show this error, and how it's shared among the steps is unknown."], "members": [{"member": "CoAl(110)", "note": "The top had the program's warning on its electronic state: unconfirmed nonmagnetic state.", "rev-vdW-DF2": 1.05, "r²SCAN+rVV10": 0.98, "optB88-vdW": 1.17, "RPBE": 1.59}, {"member": "NiAl(100)", "rev-vdW-DF2": 0.55, "r²SCAN+rVV10": 0.66, "optB88-vdW": 0.56, "RPBE": 0.41}, {"member": "NiAl(110)", "note": "On a rigid slab the saddle has no imaginary mode, so its lowest one is left out of the rates.", "rev-vdW-DF2": 1.44, "r²SCAN+rVV10": 1.53, "optB88-vdW": 1.47, "RPBE": 1.68}, {"member": "Ni₂Al₃(10-11)", "r²SCAN+rVV10": 1.47, "optB88-vdW": 1.52, "RPBE": 1.24}, {"member": "η₂-CuAl(001)", "rev-vdW-DF2": 0.91, "r²SCAN+rVV10": 1.12, "optB88-vdW": 0.92, "RPBE": 1.38}, {"member": "θ-CuAl₂(001)", "note": "On the lowest proposed path DFT couldn't converge this step's saddle, so the barrier is only an estimate, which may be too high or too low. The top moves an atom of the slab by 1.34 Å, so it doesn't simply lie on the face as that was cut.", "rev-vdW-DF2": 1.22, "r²SCAN+rVV10": 1.41, "optB88-vdW": 1.16, "RPBE": 1.63}, {"member": "θ-CuAl₂(101)", "note": "On a rigid slab the saddle has no imaginary mode, so its lowest one is left out of the rates. The top moves an atom of the slab by 0.97 Å, so it doesn't simply lie on the face as that was cut. ", "rev-vdW-DF2": 1.57, "r²SCAN+rVV10": 2.13, "optB88-vdW": 1.5, "RPBE": 1.62}]}]}